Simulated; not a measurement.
{"step": "EtCpH* → (EtCp)* + H*", "abbreviations": {"EtCpH": "1-ethylcyclopentadiene, C7H10", "EtCp": "ethylcyclopentadienyl, C7H9"}, "face": "NiAl(110)", "about": "Part of a network of reactions for the thermal atomic layer deposition of NiAl on itself. The slab was cut from the crystal at rev-vdW-DF2's lattice (a = 2.881 Å), and is 6.2 Å thick, with its lowest 50% of atoms held and Al and Ni outermost. In rev-vdW-DF2 it had the lowest surface energy of 8 endings of 5 low-index faces that aren't polar, each in its smallest cell, at chemical potentials midway between those of the film's equilibria with its two neighbouring solids. In rev-vdW-DF2's tests of this slab with Cl, CO and an adatom, a finer k-mesh than the energies' moved an energy of adsorption by up to 0.02 eV (1.2%), a wider cell (where the site was the same) by 0.01 eV (1.1%), and more held layers by 0.04 eV (2.9%), where the percentages are of those energies' mean size.", "method": "Plane-wave PAW DFT in our DFT code. rev-vdW-DF2 made the structures and vibrations, from starts that learned potentials proposed, and r²SCAN+rVV10, optB88-vdW and RPBE are single points on those structures. optB88-vdW is close kin to rev-vdW-DF2, so their agreement shows little, and RPBE has no dispersion, so it binds large fragments too weakly. A star marks what is adsorbed. Each fragment is alone in its cell on a clean face, where a film that grows is crowded and rough. Energies are electronic, with no zero-point energy unless they say so. The slab is Al32Ni32, with its lowest 32 atoms held, in a cell of 0.94 nm² by 25 Å, with a dipole correction. Its k-mesh is 2×2 shifted for structures and 3×3 for energies, which are extrapolated from a Gaussian smearing of 0.2 eV. Each energy had a search for lower electronic states. rev-vdW-DF2's also tested for a magnet, and the other methods have spin only where it found one. Wavenumbers are with the slab held still, so by the reduced mass the stretch of a bond to one of its atoms is too low, by up to about half where that atom is much the lighter. Reactants and products are each at their lowest found, and apart, from runs that aren't among those timed here. Free molecules and solids were relaxed in rev-vdW-DF2 too, in cells and meshes of their own, and each method has one cutoff for them and the slab. Atoms count as bonded within 1.22 times the sum of their covalent radii plus 0.1 Å, and hollows of different stacking aren't told apart.", "search": "The learned potential PET-MAD began 18 scans and 40 guesses with the bonds half made, and refined the lowest, which it also tried at 24 other places. Another learned potential climbed from 32 copies of the lowest tops. DFT tried 4 of the lowest paths, and a lower one may exist. Moves between sites and conformers are taken to be faster than the step. One calculator jumped between all these structures, which is the likely cause of any warning on its trajectory's energy.", "known_errors": ["Against 15 barriers of small molecules on Ru, Rh, Ir and NiAl, derived from measurements (three are those of functionals that match molecular beams, one of them RPBE), the mean absolute error was 0.41 eV (46% of the mean size) in rev-vdW-DF2, 0.50 (55%) in r²SCAN+rVV10, 0.35 (39%) in optB88-vdW and 0.16 (18%) in RPBE. On average rev-vdW-DF2 put the 7 from the gas 0.56 eV (77%) too low, the 5 splittings on the surface 0.29 eV (31%) too low and the 3 recombinations 0.28 eV (22%) too high. In rev-vdW-DF2, 29 differences between them of over 0.2 eV (0.87 on average) were 58% off, and 86% had the right sign. So rev-vdW-DF2 missed our pass mark (0.2 eV and 25%, with differences under 50% off and 85% right in sign). RPBE met it. Trends between faces are barely tested. No measured case had a halogen, a precursor or a large ligand, or was on Mo or a silicide.", "A random 162 steps were searched again on PET-MAD alone, about three times as hard and from another seed. In rev-vdW-DF2 its top was over 0.1 eV lower (about 14% of a typical barrier) in 24, and that much higher in 11. Only 10 of the lower ones were converged saddles that lead to the products, and those were at most 0.5 eV lower.", "As a test of the program alone, VASP made r²SCAN+rVV10 single points on the same structures for 1099 steps of smaller fragments without spin. Its barriers differed from our DFT code's by a mean 0.004 eV (0.6% of their mean size), and by at most 0.03."], "outcome": "The top is a saddle that was converged on DFT's forces, with a negative curvature along its mode. DFT relaxations from its two sides gave the structures before and after it. Those could stop at 0.05 eV/Å, so either may be a shelf and no true minimum.", "top_above_the_reactants_eV": {"rev-vdW-DF2": 0.51, "r²SCAN+rVV10": 0.58, "optB88-vdW": 0.51, "RPBE": 0.57, "range": "0.07 eV, 13% of their mean size (0.07 eV without RPBE)"}, "top_above_the_free_molecule_eV": {"rev-vdW-DF2": -0.27, "r²SCAN+rVV10": -0.34, "optB88-vdW": -0.27, "RPBE": 1.04, "range": "1.38 eV, 288% of their mean size (0.07 eV without RPBE)", "signs": "differ, but only by RPBE's"}, "reaction_energy_eV": {"rev-vdW-DF2": -0.2, "r²SCAN+rVV10": -0.42, "optB88-vdW": -0.04, "RPBE": 0.1, "range": "0.52 eV, 274% of their mean size (0.38 eV without RPBE)", "signs": "differ, but only by RPBE's"}, "rates": {"about": "By transition-state theory, at kT/h over the highest in free energy of the top and the two sides, with no tunnelling, diffusion or count of equivalent paths. Where two fragments meet, a constant is per site, and is to be multiplied by both coverages. The adsorbate's atoms vibrate harmonically on a rigid slab, with imaginary modes and those under 50 cm⁻¹ raised to that, which understates the entropy of what is loosely bound.", "°C": [200, 300, 400], "forward": {"rev-vdW-DF2_zero_point_change_to_the_top_eV": -0.2, "rev-vdW-DF2_prefactor_over_the_top_at_300_°C_per_s": "1.3e+13", "log10_rate_constant_per_s": {"rev-vdW-DF2": [9.7, 10.4, 10.8], "r²SCAN+rVV10": [8.9, 9.7, 10.3], "optB88-vdW": [9.7, 10.4, 10.9], "RPBE": [9.0, 9.8, 10.4], "range": [0.8, 0.7, 0.6], "range_without_RPBE": [0.8, 0.7, 0.6]}}, "backward": {"rev-vdW-DF2_zero_point_change_to_the_top_eV": -0.04, "rev-vdW-DF2_prefactor_over_the_top_at_300_°C_per_s": "3.8e+13", "log10_rate_constant_per_s": {"rev-vdW-DF2": [6.3, 7.7, 8.6], "r²SCAN+rVV10": [3.2, 5.1, 6.4], "optB88-vdW": [8.0, 9.0, 9.8], "RPBE": [8.9, 9.7, 10.4], "range": [5.7, 4.6, 4.0], "range_without_RPBE": [4.8, 3.9, 3.4]}}, "from_the_gas": {"about": "Of an ideal gas that is trapped at every collision, and then either leaves or takes this step, on 15 sites a nm².", "collisions_per_site_and_s_at_10_Pa": [8300.0, 7600.0, 7000.0], "log10_chance_per_collision": {"rev-vdW-DF2": [-0.5, -1.0, -1.4], "r²SCAN+rVV10": [-0.1, -0.5, -0.9], "optB88-vdW": [-0.5, -1.0, -1.4], "RPBE": [-14.3, -12.5, -11.2], "range": [14.2, 12.0, 10.3], "range_without_RPBE": [0.4, 0.5, 0.5]}}}, "in_rev-vdW-DF2": {"apart": {"EtCpH*": "C to 1 Ni (×2)", "(EtCp)*": "C to 1 Al; C to 1 Ni (×2); C to 1 Al and 1 Ni (×2)", "H*": "H to 1 Al and 2 Ni"}, "along_the_path": {"before": {"eV_against_the_top_on_the_structures_mesh": -0.46, "parting_C15–H16_Å": 1.11, "bonded": "no bond to the slab"}, "top": {"eV_against_the_top_on_the_structures_mesh": 0.0, "parting_C15–H16_Å": 1.57, "bonded": "C to 1 Al; H to 1 Ni"}, "after": {"eV_against_the_top_on_the_structures_mesh": -0.29, "parting_C15–H16_Å": 2.33, "bonded": "C to 1 Al; C to 1 Ni; H to 1 Al and 1 Ni"}}, "at_the_top": {"bonds_to_the_slab_Å": {"C9–Al(s)": [2.5], "H16–Ni(s)": [1.61]}, "own_bonds_Å": {"C1–C5": 1.53, "C5–C8": 1.48, "C8–C9": 1.41, "C9–C11": 1.45, "C11–C13": 1.39, "C8–C15": 1.43, "C13–C15": 1.44}, "bader_charge_e": -0.39, "bader_charges_e": {"C1": 0.03, "C5": 0.04, "C8": -0.01, "C9": -0.26, "C11": -0.11, "C13": -0.14, "C15": -0.07}, "work_function_eV": {"clean": 4.89, "with_it": 4.25}, "d_band_centre_of_the_bonded_atoms_when_clean_eV": -1.53, "largest_move_of_a_slab_atom_Å": 0.12, "wavenumbers_cm-1": "474i 39 52 71 87 117 138 198 227 273 365 431 501 529 617 653 693 740 766 803 833 840 897 972 981 1016 1035 1047 1064 1081 1198 1205 1230 1294 1325 1360 1378 1391 1415 1440 1444 1470 2647 2932 2949 2995 3015 3088 3103 3110 3123", "structure_Å": "C1 0.00 0.00 3.70; H2 0.13 -1.09 3.80; H3 -0.28 0.41 4.68; H4 -0.85 0.16 3.01; C5 1.28 0.65 3.17; H6 2.14 0.41 3.81; H7 1.52 0.19 2.17; C8 1.19 2.12 2.97; C9 0.07 2.86 2.56; H10 -0.97 2.53 2.60; C11 0.46 4.26 2.48; H12 -0.23 5.09 2.36; C13 1.83 4.35 2.73; H14 2.41 5.26 2.82; C15 2.32 3.01 2.92; H16 2.62 2.65 1.42; H17 3.31 2.76 3.31; Al(s) 0.26 2.38 0.11; Ni(s) 2.78 2.40 -0.16"}}, "notes": ["In RPBE the reactant lies above the free molecule at this structure, so that method's rates here mean little.", "No barrier was sought between the gas and its adsorbed state."], "run_times": ["a search for a fragment's poses with the learned potential PET-MAD (81 atoms): 798 s on 16 vCPUs (AMD EPYC).", "a search for a step's saddles with the learned potential PET-MAD (81 atoms): 496 s on 16 vCPUs (AMD EPYC).", "rev-vdW-DF2 search for a saddle and its ends in our DFT code, with the learned potential PET-MAD choosing the steps, 2 runs (81 atoms): 382 to 471 s each on 16 vCPUs (AMD EPYC).", "rev-vdW-DF2 relaxation of a slab in our DFT code (64 atoms): 23 s on 16 vCPUs (AMD EPYC).", "rev-vdW-DF2 single point on a slab in our DFT code, with a search for lower electronic states, 3 runs (64 to 81 atoms): 12 to 166 s each on 16 vCPUs (AMD EPYC).", "r²SCAN+rVV10 single point on a slab in our DFT code, with a search for lower electronic states, 2 runs (64 to 81 atoms): 68 to 152 s each on 16 vCPUs (AMD EPYC).", "optB88-vdW single point on a slab in our DFT code, with a search for lower electronic states, 2 runs (64 to 81 atoms): 25 to 42 s each on 16 vCPUs (AMD EPYC).", "RPBE single point on a slab in our DFT code, with a search for lower electronic states, 2 runs (64 to 81 atoms): 17 to 24 s each on 16 vCPUs (AMD EPYC).", "searches for saddles and their ends with a learned potential, and not DFT (81 atoms): 23 s on one shared H100.", "rev-vdW-DF2 force constants of an adsorbate by finite differences in our DFT code, 3 runs (81 atoms): 348 to 491 s each on 16 vCPUs (AMD EPYC)."]}